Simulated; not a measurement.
{"formula": "ThPb3", "space_group": "Pm-3m", "property": "vacancy", "of": {"defect": "Pb vacancy", "charge": 0}, "method": {"name": "r²SCAN supercell, relaxed in a fixed cell", "program": "dft", "known_error": "In 25 pure metals the vacancy's energy was 0.3 eV from the measured one on average and up to 1.1 eV off; no alloy or metallic compound was checked, and of magnetic compounds only two oxides, whose O vacancies were 0.3 and 0.9 eV too high."}, "notes": ["It is in a supercell of 48 atoms that repeats every 12.0 Å.", "Its cell was run without spin, so no moment was looked for.", "In the compound the chemical potential of Pb is at most its element's, and wherever it is lower, the vacancy costs less by as much.", "The values leave out spin–orbit coupling."], "caution": "The crystal's structure or ground state is in some doubt; see the notes after the results.", "values": {"formation_energy_with_its_atom_put_in_its_element_eV": 0.51, "the_same_with_no_atom_moved_eV": 0.72, "element_as": "fcc Pb (space group Fm-3m)", "change_of_net_moment_muB": null}, "structure": {"cell": {"a": 4.894}, "sites": [["Th", "1a", 0, 0, 0], ["Pb", "3c", 0, 0.5, 0.5]], "relaxed_in": "r²SCAN", "starting_structure": "a measured one from the Crystallography Open Database"}, "ground_state": {"method": "r²SCAN", "program": "dft", "energy_above_hull_meV_per_atom": 0, "magnetic_order": "none"}, "notes_on_the_results": {"notes": ["Relaxing moves the nearest atoms: 4 Th by 0.12 Å outwards; 8 Pb by 0.13 Å inwards.", "A learned potential (PET-OMat) gave DFT its first guess, and found no other low minimum by pushing the atoms around this vacancy.", "The remaining notes are on the crystal's structure and ground state.", "Spin–orbit coupling takes the ground state's density of states at the Fermi level from 0.76 to 0.95 per eV per atom. So large a change may come from a sharp peak, and is then unreliable."]}, "run_times": {"this_property": ["The learned potential PET-OMat, relaxations of a supercell with a vacancy (47 atoms, 1 defect position): 22 s on 16 vCPUs (AMD EPYC).", "r²SCAN relaxation in a fixed cell, 2 runs (18 k-points): 40 s (48 atoms, 3 steps) and 62 s (47 atoms, 4 steps) on 16 vCPUs (AMD EPYC).", "r²SCAN single point, 2 runs (4 atoms): 7 s (216 k-points) and 19 s (1,500 k-points) on 4 vCPUs (AMD EPYC).", "r²SCAN single point, 2 runs (47 atoms): 45 s (18 k-points) and 3.6 min (5×5×5 k-mesh) on 16 vCPUs (AMD EPYC).", "Together these used 1.8 vCPU-hours.", "Its runs, timed or not, include those on the perfect crystal, but not any shared ones behind its element's energy."]}}